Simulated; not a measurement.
{"formula": "Mn2Fe", "space_group": "I4/mmm", "property": "plasma frequency and Fermi velocity", "method": {"name": "r²SCAN", "program": "The DFT code and BoltzTraP2 26.3.1", "known_error": "In our tests on 28 metals, its plasma frequencies missed the measured ones by 13% in the median and were mostly too high, most of all in the magnets Fe and FeSn, at 1.7 and 2.6 times the measured."}, "notes": ["BoltzTraP2 interpolated the bands from 588 irreducible k-points. The sums over the Fermi surface are at 300 K, without spin–orbit coupling. The plasma frequency is Drude's, unscreened. All electrons are taken to have one mean free path λ, which isn't calculated. Correlations that make electrons heavier are left out.", "These are the figures of the magnetic order that is given, and can change much with that order.", "The remaining notes are on the crystal's structure and ground state.", "r²SCAN puts the magnetic metals Cr, Fe and Co too low in energy beside many of their compounds, so one that has been made can seem unstable, most of all where that element is among its competing phases.", "r²SCAN can give a metal moments that are too large, or that the real one lacks, and can choose the wrong order.", "r²SCAN's large moments on Mn made several metals' volumes over 5% too large in our tests."], "values": {"plasma_frequency_eV": 3.43, "rms_fermi_velocity_1e5_m_per_s": 2.47, "resistivity_times_mean_free_path_1e-16_ohm_m2": 11.9, "lowest_plasma_frequency_eV": 3.32, "highest_plasma_frequency_eV": 3.65, "resistivity_times_mean_free_path_along_best_axis_1e-16_ohm_m2": 9.69, "resistivity_times_mean_free_path_along_worst_axis_1e-16_ohm_m2": 13.5}, "structure": {"cell": {"a": 2.666, "c": 11.543}, "sites": [["Mn", "4e", 0, 0, 0.3366], ["Fe", "2a", 0, 0, 0]], "relaxed_in": "r²SCAN", "starting_structure": "a calculated one from the Alexandria database"}, "ground_state": {"method": "r²SCAN", "program": "dft", "energy_above_hull_meV_per_atom": 84, "magnetic_order": "antiferromagnetic"}, "notes_on_the_results": {"notes": ["The plasma frequency is 3.32 eV in the ab plane and 3.65 along c, with a root mean square of 3.43. On their own k-mesh, these sums have 1.01 states per eV and atom at the Fermi level.", "The resistivity times λ is 13.5 × 10⁻¹⁶ Ω m² in the ab plane and 9.69 along c, with a harmonic mean of 11.9.", "The remaining notes are on the crystal's structure and ground state.", "Another structure of this formula, one from Alexandria in space group I4/mmm too but with its atoms arranged differently, lies 33 meV per atom below the crystal."]}, "run_times": {"this_property": ["r²SCAN single point with band energies (6 atoms, 1,014 k-points, bands at 98 k-points, spin-polarised): 49 s on 4 vCPUs (Intel Xeon).", "r²SCAN single point with band energies, 4 runs (6 atoms, 1,014 k-points, spin-polarised): from 20 s (bands at 588 k-points) to 26 s (bands at 320 k-points) on 16 vCPUs (Intel Xeon), summing to 90 s.", "BoltzTraP2, band interpolation and Boltzmann transport, 3 runs (6 atoms, 10 bands): from 7 s (98 irreducible k-points) to 12 s (588 irreducible k-points) on 4 vCPUs (AMD EPYC), summing to 27 s.", "Together these used 29 vCPU-minutes."]}}